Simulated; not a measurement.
{"formula": "C7H8MnO7", "space_group": "P3_221", "property": "band gap", "method": {"name": "HSE06, without phonons or spin–orbit coupling", "program": "dft", "known_error": "In our tests on eight chalcogenides of divalent manganese, HSE06 missed the measured gap by 0.3 eV on average, and was about 1 eV too narrow in the one oxide."}, "notes": ["Whether the gap is direct is judged in the zone of the magnetic cell, which is twice as large as the crystal's primitive cell and folds its bands.", "Excitations within a partly filled d shell can absorb light far below this gap.", "The remaining notes are on the crystal's structure and ground state.", "r²SCAN+rVV10 can choose the wrong magnetic order, or give one to a crystal that really has none."], "structure": {"cell": {"a": 9.017, "c": 10.733}, "sites": [["Mn", "3a", 0.0305, 0, "2/3"], ["H", "6c", 0.0734, 0.4736, 0.6394], ["H", "6c", 0.128, 0.7492, 0.5506], ["H", "6c", 0.1835, 0.7967, 0.3609], ["H", "6c", 0.3024, 0.736, 0.4178], ["C", "3b", 0.2587, 0, "1/6"], ["C", "3b", 0.4221, 0, "1/6"], ["C", "3b", 0.7297, 0, "1/6"], ["C", "6c", 0.0411, 0.5185, 0.7233], ["C", "6c", 0.0448, 0.6741, 0.725], ["O", "3b", 0.8765, 0, "1/6"], ["O", "6c", 0.0551, 0.2196, 0.9295], ["O", "6c", 0.088, 0.7837, 0.6274], ["O", "6c", 0.1869, 0.7158, 0.421]], "relaxed_in": "r²SCAN+rVV10", "starting_structure": "a measured one from the Crystallography Open Database"}, "values": {"band_gap_eV": 3.79, "gap_type": "direct", "least_direct_gap_eV": 3.79}, "ground_state": {"method": "r²SCAN+rVV10", "program": "dft", "energy_above_hull_meV_per_atom": 163, "band_gap_eV": 2.36, "magnetic_order": "antiferromagnetic"}, "run_times": {"this_property": ["HSE06 single point with band energies (138 atoms, 4 k-points, bands at 2 k-points, spin-polarised): 4.3 min on 32 vCPUs (AMD EPYC)."]}}